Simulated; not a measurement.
{"formula": "Pd4SnB", "space_group": "Cmc2_1", "property": "relaxed structure and formation energy", "method": {"name": "r²SCAN", "program": "dft", "known_error": "On alloys and other crystals with few anions or none in our tests, it missed measured formation enthalpies by 0.05 eV per atom and volumes by 1.5% on average. Its competing phases and elements may have used any of our builds. Put on one zero, their energies agreed within 0.13 meV per atom in nine of ten, but about one magnetic run in fifty ended in another state."}, "notes": ["A learned potential took the relaxation's first steps, and DFT finished it. No distortion of lower symmetry was looked for, except any that an order of spins or orbitals brings, so the crystal may be unstable against one.", "The values with spin–orbit coupling rest on a further run, with no atom moved. All the others leave it out.", "The hull is built from a list of measured and predicted phases of these elements, in the same method. Most of those were relaxed by a learned potential and then loosely by DFT, which in a few left the potential's cell as it was.", "In our tests the cohesive energies of 22 transition metals missed by 0.4 eV per atom on average, and a compound carries its elements' errors in proportion.", "The states at the Fermi level are averaged over about 0.1 eV.", "A label such as Pd1 counts that element's sites, in the structure's order.", "Our list of phases has no other structure of this formula, so none was compared.", "r²SCAN puts grey tin, the reference for Sn, about 0.1 eV per atom too far below white tin, the metal (against the real difference in Mehl et al., arXiv:2010.07168). So a metal's formation energy can be about 0.1 eV too high for each Sn atom, as our fit to measured intermetallics also finds, with a wide scatter. That changes its energy above the hull only where elemental Sn is a competing phase."], "structure": {"cell": {"a": 4.36, "b": 14.92, "c": 5.635}, "sites": [["Pd", "4a", 0, 0.0283, 0], ["Pd", "4a", 0, 0.1741, 0.3783], ["Pd", "4a", 0, 0.2101, 0.8752], ["Pd", "4a", 0, 0.4104, 0.1373], ["Sn", "4a", 0, 0.3689, 0.6228], ["B", "4a", 0, 0.0971, 0.6715]], "relaxed_in": "r²SCAN", "before_relaxation": {"source": "a calculated one from the Alexandria database", "space_group": "Cmc2_1", "cell": {"a": 4.407, "b": 14.901, "c": 5.724}, "sites": [["Pd", "4a", 0, 0.0264, 0], ["Pd", "4a", 0, 0.1745, 0.3851], ["Pd", "4a", 0, 0.2107, 0.8842], ["Pd", "4a", 0, 0.4087, 0.1573], ["Sn", "4a", 0, 0.3735, 0.6398], ["B", "4a", 0, 0.0982, 0.6777]]}}, "values": {"formation_energy_eV_per_atom": -0.33, "energy_above_hull_meV_per_atom": 72, "cohesive_energy_eV_per_atom": 4.64, "band_gap_eV": 0.0, "states_at_fermi_level_per_eV_per_atom": 0.36, "unenhanced_sommerfeld_coefficient_mJ_per_K2_per_mol_of_atoms": 0.85, "density_g_per_cm3": 10.06, "volume_Å3_per_atom": 15.28, "magnetic_order": "none", "formation_energy_with_spin_orbit_eV_per_atom": -0.325, "band_gap_with_spin_orbit_eV": 0.0, "states_at_fermi_level_with_spin_orbit_per_eV_per_atom": 0.36, "dimensions_of_bonding": 3, "is_polar": true, "nearest_neighbours_Å": {"Pd–B": 2.01, "Pd–Sn": 2.69}, "neighbours": {"Pd1": "2 B at 2.11 and 2.12 Å (146° apart), 2 Sn at 2.75 Å and 9 Pd at 2.80 to 3.13 Å", "Pd2": "1 B at 2.01 Å, 3 Sn (2 at 2.69 and 1 at 3.22 Å) and 8 Pd at 2.78 to 3.10 Å", "Pd3": "1 B at 2.04 Å, 3 Sn (1 at 2.76 and 2 at 2.84 Å) and 5 Pd at 2.78 to 2.89 Å", "Pd4": "2 B at 2.19 Å (168° apart), 3 Sn (1 at 2.81, 1 at 2.96 and 1 at 3.29 Å) and 8 Pd (4 at 2.91 and 4 at 3.13 Å)", "Sn": "11 Pd at 2.69 to 3.29 Å", "B": "6 Pd at 2.01 to 2.19 Å [BPd₆ octahedron, angles 85 to 97°]"}, "lowest_mixture_of_other_formulas": [{"formula": "Pd3Sn", "space_group": "Pm-3m", "share_of_atoms": 0.667, "formation_energy_eV_per_atom": -0.5, "structure_is_from": "the Materials Project"}, {"formula": "Pd2B", "space_group": "Pnnm", "share_of_atoms": 0.25, "formation_energy_eV_per_atom": -0.277, "structure_is_from": "the Materials Project"}, {"formula": "B", "share_of_atoms": 0.083}], "energy_above_that_mixture_meV_per_atom": 72}, "notes_on_the_results": {"notes": ["The formation energy is relative to fcc Pd (ferromagnetic in r²SCAN, unlike the real metal; the moments lower that metal by about 10 meV per Pd atom), grey Sn and α-rhombohedral B.", "No lower state came from starting with parallel spins."]}, "run_times": {"relaxation_and_ground_state": ["The learned potential PET-MAD, first guess at the structure, which DFT may not use (12 atoms): 18 s on 4 vCPUs (AMD EPYC).", "r²SCAN single point, 5 runs (12 atoms): from 10 s (200 k-points, light settings) to 58 s (200 k-points, spin-polarised, light settings) on 4 vCPUs, summing to 2.6 min.", "r²SCAN relaxation (12 atoms, 216 k-points, 8 steps): 16 s on 16 vCPUs (AMD EPYC).", "r²SCAN single point with band energies (12 atoms, 240 k-points, bands at 238 k-points): 68 s on 16 vCPUs (Intel Xeon).", "r²SCAN single point with density of states (12 atoms, 135 k-points, 1,080-point k-mesh for the density of states): 13 s on 16 vCPUs (AMD EPYC).", "r²SCAN+SOC single point with density of states (12 atoms, 135 k-points, 1,080-point k-mesh for the density of states): 47 s on 16 vCPUs (AMD EPYC).", "Together these used 50 vCPU-minutes."]}}